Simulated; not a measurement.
{"formula": "Mg5ZnIn6", "space_group": "Immm", "property": "relaxed structure and formation energy", "method": {"name": "r²SCAN", "program": "dft", "known_error": "On alloys and other crystals with few anions or none in our tests, it missed measured formation enthalpies by 0.05 eV per atom and volumes by 1.5% on average. Its competing phases and elements may have used any of our builds. Put on one zero, their energies agreed within 0.13 meV per atom in nine of ten, but about one magnetic run in fifty ended in another state."}, "notes": ["A learned potential took the relaxation's first steps, and DFT finished it. No distortion of lower symmetry was looked for, except any that an order of spins or orbitals brings, so the crystal may be unstable against one.", "The hull is built from a list of measured and predicted phases of these elements, in the same method. Most of those were relaxed by a learned potential and then loosely by DFT, which in a few left the potential's cell as it was.", "The states at the Fermi level are averaged over about 0.1 eV.", "A label such as Mg1 counts that element's sites, in the structure's order.", "The formation energy is relative to hcp Mg, hcp Zn and tetragonal In.", "Our list of phases has no other structure of this formula, so none was compared."], "structure": {"cell": {"a": 4.484, "b": 8.768, "c": 13.568}, "sites": [["Mg", "2a", 0, 0, 0], ["Mg", "4i", 0, 0, 0.3441], ["Mg", "4j", 0.5, 0, 0.1699], ["Zn", "2d", 0.5, 0, 0.5], ["In", "4h", 0, 0.2523, 0.5], ["In", "8l", 0, 0.2503, 0.166]], "relaxed_in": "r²SCAN", "before_relaxation": {"source": "a calculated one from the Alexandria database", "space_group": "Immm", "cell": {"a": 4.656, "b": 8.737, "c": 13.553}, "sites": [["Mg", "2a", 0, 0, 0], ["Mg", "4i", 0, 0, 0.3424], ["Mg", "4j", 0.5, 0, 0.1698], ["Zn", "2d", 0.5, 0, 0.5], ["In", "4h", 0, 0.254, 0.5], ["In", "8l", 0, 0.2506, 0.1654]]}}, "values": {"formation_energy_eV_per_atom": -0.094, "energy_above_hull_meV_per_atom": 35, "cohesive_energy_eV_per_atom": 2.13, "band_gap_eV": 0.0, "states_at_fermi_level_per_eV_per_atom": 0.36, "unenhanced_sommerfeld_coefficient_mJ_per_K2_per_mol_of_atoms": 0.85, "density_g_per_cm3": 5.45, "volume_Å3_per_atom": 22.23, "magnetic_order": "none", "dimensions_of_bonding": 3, "is_polar": false, "nearest_neighbours_Å": {"Mg–In": 3.06, "Mg–Zn": 3.08}, "neighbours": {"Mg1": "8 In (4 at 3.12 and 4 at 3.14 Å) and 4 Mg at 3.22 Å [cuboctahedron]", "Mg2": "8 In (2 at 3.06, 4 at 3.14 and 2 at 3.26 Å), 2 Zn at 3.08 Å and 2 Mg at 3.26 Å [cuboctahedron]", "Mg3": "8 In (2 at 3.12, 4 at 3.14 and 2 at 3.17 Å) and 4 Mg (2 at 3.22 and 2 at 3.26 Å) [cuboctahedron]", "Zn": "4 Mg at 3.08 Å and 8 In (4 at 3.14 and 4 at 3.15 Å) [cuboctahedron]", "In1": "6 Mg (2 at 3.06, 2 at 3.12 and 2 at 3.17 Å), 2 Zn at 3.15 Å and 4 In at 3.18 Å [cuboctahedron]", "In2": "7 Mg (1 at 3.12, 5 at 3.14 and 1 at 3.26 Å), 1 Zn at 3.14 Å and 4 In (2 at 3.18 and 2 at 3.20 Å) [cuboctahedron]"}, "lowest_mixture_of_other_formulas": [{"formula": "Mg3In4", "space_group": "Cmmm", "share_of_atoms": 0.875, "formation_energy_eV_per_atom": -0.123, "structure_is_by_analogy": true}, {"formula": "MgZn2", "space_group": "P6_3/mmc", "share_of_atoms": 0.125, "formation_energy_eV_per_atom": -0.165, "structure_is_from": "the Materials Project"}], "energy_above_that_mixture_meV_per_atom": 35}, "notes_on_the_results": {"notes": ["The relaxed crystal is itself among the listed phases, one from Alexandria.", "No moments survive from a start with parallel spins."]}, "run_times": {"relaxation_and_ground_state": ["The learned potential PET-MAD, first guess at the structure, which DFT may not use (12 atoms): 16 s on 4 vCPUs (AMD EPYC).", "r²SCAN single point, 4 runs (12 atoms): from 10 s (135 k-points, light settings) to 24 s (324 k-points) on 4 vCPUs (AMD EPYC), summing to 77 s.", "r²SCAN relaxation, 2 runs (12 atoms, 5 steps): 11 s (144 k-points) and 16 s (324 k-points) on 16 vCPUs (AMD EPYC).", "r²SCAN single point with band energies (12 atoms, 189 k-points, bands at 135 k-points): 15 s on 16 vCPUs (AMD EPYC).", "Together these used 17 vCPU-minutes."]}}